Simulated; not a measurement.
{"formula": "Ag3AsS3", "space_group": "R3c", "property": "surface energy and band edges", "of": {"face": "(1 1 -2 0)", "termination": "Ag, with AgS at 0.62 Å beneath it as cut"}, "method": {"name": "r²SCAN on a slab", "program": "dft"}, "notes": ["The cut breaks 10.6 Ag–S (2.44 to 2.77 Å) bonds per nm², for the two new faces together.", "The slab is bare and stoichiometric. A learned potential (PET-OMat) chose its cut and starting positions, from which r²SCAN relaxed it.", "The remaining notes are on the crystal's structure and ground state.", "r²SCAN puts Cu's and Ag's filled d levels too high, so such a compound's gap is typically 0.6 to 1.1 eV too narrow, and can close."], "caution": "Some of these results are doubtful; see the notes after them.", "structure": {"cell": {"a": 10.733, "c": 9.138}, "sites": [["Ag", "18b", 0.0374, 0.4135, 0], ["As", "6a", 0, 0, 0.1167], ["S", "18b", 0.2155, 0.0996, 0.9971]], "relaxed_in": "r²SCAN", "starting_structure": "a measured one from the Crystallography Open Database", "slab": {"atoms": 28, "thickness_A": 10.7, "surface_cell": {"a": 6.9, "b": 8.69, "gamma": 109.3}}}, "values": {"surface_energy_J_per_m2": null, "ionisation_energy_eV": null, "electron_affinity_eV": null}, "ground_state": {"method": "r²SCAN", "program": "dft", "energy_above_hull_meV_per_atom": 0, "magnetic_order": "none"}, "notes_on_the_results": {"notes": ["More than 3.5 Å below the face, neighbouring atoms move 0.5 Å against each other as the slab relaxes, so it may no longer be a piece of this crystal. So its figures are unreliable, and none is given as a value."], "on_the_method": {"known_error": "None applies, since it gives no value."}}, "run_times": {"this_property": ["The learned potential PET-OMat, first guess at the structure, which DFT may not use (14 atoms): 12 s on 4 vCPUs (AMD EPYC).", "The learned potential PET-OMat, screening and relaxations of candidate slabs, 5 runs (at most 128 atoms): from 62 s (1 face) to 5.9 min (12 faces) on 16 vCPUs, summing to 13 min.", "r²SCAN single point, 9 runs: from 23 s (84 atoms, 4 k-points, cell with vacuum) to 6.0 min (84 atoms, 32 k-points, cell with vacuum) on 16 vCPUs (AMD EPYC), summing to 17 min.", "r²SCAN single point, 7 runs: from 13 s (14 atoms, 32 k-points) to 1.8 min (28 atoms, 9 k-points, cell with vacuum) on 4 vCPUs (AMD EPYC), summing to 5.0 min.", "r²SCAN relaxation in a fixed cell, 2 runs (6 k-points, cell with vacuum): 33 s (28 atoms, 8 steps) and 96 s (56 atoms, 7 steps) on 16 vCPUs (AMD EPYC).", "r²SCAN single point with band energies, 2 runs (14 atoms, bands at 1 k-point): 9 s (3×3×3 k-mesh) and 13 s (54 k-points) on 4 vCPUs (AMD EPYC).", "HSE06 single point with band energies (14 atoms, 54 k-points, bands at 4 k-points): 67 s on 16 vCPUs (AMD EPYC).", "Together these used 9.4 vCPU-hours.", "These runs were for 6 cuts of its faces together."]}}